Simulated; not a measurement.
{"title": "The residual resistivity of WSi2 (C11b) with N between the sites, 3.2 for each 100 of all its sites", "composition, at.%": {"W": 32.3, "Si": 64.6, "N": 3.1}, "the perfect crystal": "WSi2 (C11b), I4/mmm (139)", "series": ["The residual resistivity of WSi2 (C11b) with N between the sites", "The residual resistivity of WSi2 (C11b) with defects, about 3 for each 100 of all the crystal's sites", "The residual resistivity of conductors with N between the sites, about 3 for each 100 of all the crystal's sites"], "method": "The Kubo–Greenwood formula, summed by our own script on the levels and velocities of plane-wave PAW DFT in VASP 6.6.1, in r²SCAN, PBEsol and LDA, all on structures that PBEsol relaxed at 520 eV on 2×2×2 k-points. Each method has one self-consistent run on each cell, on 8 other inequivalent k-points, at 400 eV, with a Gaussian smearing of 0.1 eV and the PBE PAW datasets N, Si and W. The runs have no spin, and no moments were tried. A periodic cell conducts perfectly by itself, so each one's conductivity, as a mean over directions, was summed with an added scattering rate η of 0.1 to 0.5 eV (a Lorentzian's half width), and fitted to 1/(ρ + aη) + cη. The result is the cells' mean ρ, and the extrapolation is our own. The atoms are at rest, so it leaves out phonons, as well as grain boundaries, surfaces, spin–orbit coupling and localisation beyond the cell.", "structures found by": "Three supercells of different shapes each had 63 W and 126 Si sites. In each, 6 N atoms were put at random, but at least 2.45 Å apart, on images of one place. That place is the lowest that the learned potential PET-MAD found for a lone one, by relaxing it from 8 holes and points between neighbours. Each cell was shaken and relaxed on PET-MAD, and PBEsol then relaxed its atoms and its cell. The disorder is frozen in, and wasn't annealed. We didn't calculate whether the crystal would hold so much, or would hold it in this form, so a real film may instead have other defects, clusters or a second phase.", "our tests": "We compared about 680 of our results with about 3 defects for each 100 sites, in PBEsol, with the dilute limit by another method and program, which they needn't match exactly. In hosts with ample carriers, about 530 defects with no spin gave a median of 0.99 times that limit, with four fifths between 0.78 and 1.22 times, and all between 0.3 and 2.5. Another 70 weak scatterers, whose limit is under 5 µΩ·cm, gave 0.8 to 2.3 times, and 34 that were run with spin 0.2 to 1.9. In semimetals and other hosts with few carriers, 46 gave 0.1 to 3.3 times. That leaves out the cases that we call unresolved and ten whose guests lay in another place, and no larger amount was compared. The functionals share these errors, so their spread is no bound on them.", "lab check": "This method narrowly passed its lab check on crystals. r²SCAN (or PBEsol, for three with moments) was off by a factor of 1.32 on average, where our limit for passing is 1.35, against the measured residual resistivities of 21 crystals with 2 to 26% of vacancies or solutes. It gave 0.6 to 1.3 times the measured value, but 3.5 times for one nitride whose perfect crystal is unstable. It put in the right order all ten pairs that differ only in amount, and whose measured values differ by over 20%. None had interstitials or exchanged atoms, and none was of NiAl, TiN, Ru, Mo, Rh or Ir.", "doubts": ["Some of these results are doubtful; see the notes after them."], "results": {"r²SCAN": {"the residual resistivity, in µΩ·cm": 233, "the same from each cell alone, µΩ·cm": [179, 346, 173], "the same from η of 0.2 to 0.6 eV, µΩ·cm": 290, "the same for the perfect crystal, which should give zero, µΩ·cm": 1.3, "states at the Fermi level, per eV and atom": 0.12, "the perfect crystal's states there": 0.069}, "PBEsol": {"the residual resistivity, in µΩ·cm": 227, "the same from each cell alone, µΩ·cm": [156, 327, 197], "the same from η of 0.2 to 0.6 eV, µΩ·cm": 284, "the same for the perfect crystal, which should give zero, µΩ·cm": 1.2, "states at the Fermi level, per eV and atom": 0.13, "the perfect crystal's states there": 0.073}, "LDA": {"the residual resistivity, in µΩ·cm": 227, "the same from each cell alone, µΩ·cm": [156, 326, 198], "the same from η of 0.2 to 0.6 eV, µΩ·cm": 283, "the same for the perfect crystal, which should give zero, µΩ·cm": 1.2, "states at the Fermi level, per eV and atom": 0.13, "the perfect crystal's states there": 0.074}}, "the methods' range, as % of their mean": 3, "the resistivity over the number of defects for each 100 of all the sites, µΩ·cm": {"r²SCAN": 73, "PBEsol": 72, "LDA": 72}, "each element's rough share of the states at the Fermi level within the atoms' spheres, in r²SCAN, %": {"W": 84, "Si": 14, "N": 2}, "the relaxed cells, in PBEsol": {"density, g/cm³": 9.79, "the perfect crystal's density, g/cm³": 9.95, "swelling over the perfect crystal with as many sites, % by volume (unsure by 0.5 points or more)": 2.2, "a guest's mean number of host atoms within 1.25 times its distance from the second nearest": {"Si": 2.2, "W": 2.0}, "the largest principal strain of any cell against the perfect crystal, at equal volumes, % (unsure by up to 2 points)": 0.9, "rms move of the atoms from their sites, Å": 0.09, "shortest and typical distance from an atom of the first element to the nearest of the second, Å": {"N–N": [2.61, 4.55], "N–W": [1.99, 2.04], "N–Si": [1.75, 1.77], "W–W": [2.89, 3.17], "W–Si": [2.42, 2.56], "Si–Si": [2.46, 2.59]}}, "the first cell": {"vectors, Å": [[-11.216, 4.855, 3.982], [6.412, 9.717, 7.964], [1.604, 8.014, -11.845]], "atoms, Å": [["N", -6.54, 4.4, 1.22], ["N", -3.18, 4.84, -0.8], ["N", -1.61, 12.9, -0.8], ["N", -3.16, 14.45, 8.83], ["N", -6.44, 11.26, -0.76], ["N", 3.22, 18.08, -1.05], ["Si", 1.6, 8.03, -9.18], ["Si", 1.59, 8.07, -6.58], ["Si", -1.63, 11.23, -9.13], ["Si", -1.58, 11.31, -6.49], ["Si", -1.52, 4.86, -1.38], ["Si", -1.66, 4.87, 1.4], ["Si", 0.01, 6.44, -5.24], ["Si", 0.02, 6.49, -2.64], ["Si", -0.04, 3.28, 2.68], ["Si", 1.59, 11.29, -6.56], ["Si", 1.59, 4.88, -1.27], ["Si", 1.57, 4.89, 1.35], ["Si", -6.45, 12.92, -5.19], ["Si", -6.44, 13.01, -2.65], ["Si", -6.38, 6.59, 2.84], ["Si", -4.81, 14.53, -6.49], ["Si", -4.81, 8.03, -1.28], ["Si", -4.81, 8.07, 1.43], ["Si", -3.21, 9.71, -5.18], ["Si", -3.24, 9.65, -2.63], ["Si", -3.22, 12.91, -5.18], ["Si", -3.31, 12.93, -2.66], ["Si", -3.19, 6.52, 2.73], ["Si", -3.2, 6.5, 5.32], ["Si", -1.6, 8.09, -1.28], ["Si", -1.58, 8.13, 1.37], ["Si", 0.01, 9.68, -5.22], ["Si", 0.03, 9.68, -2.62], ["Si", 0.0, 12.9, -5.21], ["Si", 0.11, 12.9, -2.66], ["Si", -0.01, 6.48, 2.68], ["Si", 0.01, 6.48, 5.28], ["Si", 1.6, 8.07, -1.26], ["Si", 1.61, 8.09, 1.34], ["Si", 3.19, 9.68, -5.24], ["Si", 3.19, 9.71, -2.58], ["Si", 3.22, 12.88, -5.24], ["Si", 3.23, 12.89, -2.61], ["Si", 3.21, 6.47, 2.68], ["Si", 3.23, 6.47, 5.28], ["Si", -8.11, 11.28, -1.35], ["Si", -7.98, 11.31, 1.4], ["Si", -8.04, 8.14, 6.66], ["Si", -6.42, 16.14, -2.58], ["Si", -6.43, 9.7, 2.72], ["Si", -6.42, 9.72, 5.33], ["Si", -4.76, 11.28, -1.34], ["Si", -4.88, 11.28, 1.42], ["Si", -4.81, 8.12, 6.66], ["Si", -3.22, 16.13, -2.59], ["Si", -3.22, 9.71, 2.69], ["Si", -3.2, 9.7, 5.29], ["Si", -1.62, 11.21, -1.34], ["Si", -1.61, 11.32, 1.37], ["Si", -1.6, 8.09, 6.62], ["Si", 0.02, 16.08, -2.64], ["Si", 0.02, 9.7, 2.67], ["Si", 0.03, 9.67, 5.26], ["Si", 1.61, 11.3, -1.27], ["Si", 1.65, 11.28, 1.37], ["Si", 1.63, 8.08, 6.6], ["Si", 3.23, 16.03, -2.69], ["Si", 3.25, 9.67, 2.68], ["Si", 3.25, 9.67, 5.28], ["Si", 4.82, 11.3, -1.25], ["Si", 4.84, 11.29, 1.35], ["Si", 6.44, 16.07, -5.21], ["Si", 6.45, 16.07, -2.62], ["Si", -6.41, 12.94, 2.72], ["Si", -6.39, 12.93, 5.32], ["Si", -4.81, 14.55, -1.26], ["Si", -4.82, 14.55, 1.43], ["Si", -4.79, 17.72, -1.24], ["Si", -4.79, 17.73, 1.38], ["Si", -4.82, 11.28, 6.62], ["Si", -3.18, 19.33, -2.56], ["Si", -3.23, 12.9, 2.7], ["Si", -3.2, 12.87, 5.29], ["Si", -1.61, 14.59, -1.33], ["Si", -1.59, 14.47, 1.4], ["Si", -1.58, 17.71, -1.24], ["Si", -1.58, 17.71, 1.37], ["Si", -1.59, 11.24, 6.55], ["Si", -1.58, 11.33, 9.25], ["Si", 0.03, 12.89, 2.69], ["Si", 0.01, 12.85, 5.23], ["Si", 1.62, 14.52, -1.28], ["Si", 1.65, 14.54, 1.39], ["Si", 1.47, 17.65, -1.34], ["Si", 1.61, 17.76, 1.41], ["Si", 1.66, 11.25, 6.58], ["Si", 1.53, 11.26, 9.23], ["Si", 3.24, 12.91, 2.69], ["Si", 3.23, 12.81, 5.22], ["Si", 4.84, 14.51, -1.27], ["Si", 4.82, 14.54, 1.36], ["Si", 4.96, 17.66, -1.34], ["Si", -1.6, 8.08, -6.54], ["Si", 4.8, 11.35, 6.67], ["Si", 0.0, 9.62, -10.49], ["Si", 6.42, 12.94, 2.68], ["Si", -0.01, 3.21, -2.65], ["Si", -4.74, 14.51, 6.63], ["Si", -4.86, 14.56, 9.38], ["Si", -3.19, 16.13, 2.71], ["Si", -3.19, 16.14, 5.33], ["Si", -1.57, 20.88, -1.15], ["Si", -8.02, 11.26, -6.55], ["Si", -1.64, 14.47, 6.59], ["Si", -8.08, 5.19, 1.63], ["Si", 0.01, 16.11, 2.71], ["Si", 0.0, 16.13, 5.31], ["Si", -4.81, 11.32, -9.05], ["Si", -4.86, 11.33, -6.48], ["Si", -4.85, 4.76, -1.4], ["Si", -4.71, 4.91, 1.46], ["Si", -3.18, 6.43, -5.26], ["Si", -3.2, 6.53, -2.7], ["Si", -3.19, 19.35, 2.73], ["Si", -9.61, 9.63, -2.63], ["Si", -9.7, 6.63, 2.83], ["Si", -8.05, 14.52, -6.5], ["Si", -8.0, 8.04, -1.3], ["Si", -8.04, 8.07, 1.42], ["Si", -6.43, 9.65, -5.24], ["Si", -6.42, 9.55, -2.68], ["W", -9.6, 12.87, -7.86], ["W", -3.25, 3.03, 0.17], ["W", -1.59, 4.83, -3.93], ["W", 0.0, 6.42, -7.9], ["W", -0.07, 3.29, 0.04], ["W", -9.59, 9.71, 0.05], ["W", -6.46, 12.95, -7.79], ["W", -6.4, 6.33, 0.02], ["W", -4.81, 8.03, -3.97], ["W", -3.22, 9.85, -7.66], ["W", -3.2, 12.93, -7.79], ["W", -3.2, 6.66, 0.15], ["W", -1.57, 8.08, -3.94], ["W", -0.02, 9.63, -7.87], ["W", -0.01, 12.88, -7.83], ["W", -0.04, 6.47, 0.02], ["W", 1.62, 8.05, -3.95], ["W", 3.16, 9.69, -7.89], ["W", 1.59, 4.87, 3.98], ["W", 3.19, 6.47, 0.05], ["W", -8.03, 11.27, -3.89], ["W", -8.05, 8.13, 4.06], ["W", -6.42, 9.43, 0.14], ["W", -4.87, 11.28, -3.88], ["W", -4.8, 8.12, 4.05], ["W", -3.23, 9.72, 0.01], ["W", -1.59, 11.31, -3.86], ["W", -1.59, 8.09, 4.0], ["W", 0.0, 9.71, 0.02], ["W", 1.63, 11.27, -3.93], ["W", 1.63, 8.07, 3.97], ["W", 3.2, 9.7, 0.05], ["W", 4.81, 11.3, -3.93], ["W", -6.35, 12.93, 7.98], ["W", -6.44, 13.1, 0.16], ["W", -4.83, 14.56, -3.91], ["W", -6.42, 9.72, 7.96], ["W", -4.84, 11.28, 4.02], ["W", -3.43, 12.89, 0.15], ["W", -1.6, 14.5, -3.88], ["W", -1.59, 17.69, -3.88], ["W", -1.6, 11.26, 3.95], ["W", 0.21, 12.92, 0.16], ["W", 1.63, 14.49, -3.95], ["W", 1.61, 17.67, -3.92], ["W", 1.66, 11.25, 3.96], ["W", 3.24, 12.93, 0.03], ["W", 4.84, 14.47, -3.92], ["W", 3.25, 9.66, 7.91], ["W", 4.88, 11.28, 3.99], ["W", -4.79, 17.77, 4.02], ["W", -4.8, 14.56, 4.03], ["W", -3.18, 16.1, 0.06], ["W", -3.18, 12.69, 7.82], ["W", -1.59, 14.52, 4.0], ["W", 0.03, 16.1, 0.04], ["W", 0.01, 12.75, 7.73], ["W", 1.64, 14.54, 4.03], ["W", 3.23, 16.13, 0.08], ["W", -3.19, 19.32, 0.1], ["W", -3.18, 16.32, 7.93], ["W", -1.6, 17.73, 4.0], ["W", 0.03, 19.32, 0.08]]}, "notes_on_the_results": {"doubts": ["In r²SCAN, PBEsol and LDA the cells differ so much that the value is over 15% unsure.", "In r²SCAN, PBEsol and LDA a higher range of η moves the value by over 20%.", "In r²SCAN, PBEsol and LDA the cells have so few levels near the Fermi level that the extrapolation is doubtful.", "The perfect crystal has few or slow carriers, which so few k-points sample poorly, so with few or weak defects the value may be off severalfold."]}, "run_times": ["relaxations with the learned potential PET-MAD, and not DFT, 5 runs (55 to 195 atoms): 39 to 77 s each on 4 vCPUs (AMD EPYC).", "PBEsol relaxation, in VASP, 4 runs (189 to 195 atoms): 356 to 2,395 s each on 32 vCPUs (AMD EPYC).", "r²SCAN single point with optical matrix elements, in VASP, 6 runs (189 to 195 atoms): 620 to 1,917 s each on 32 vCPUs (AMD EPYC, Intel Xeon).", "PBEsol single point with optical matrix elements, in VASP, 6 runs (189 to 195 atoms): 425 to 1,353 s each on 32 vCPUs (AMD EPYC, Intel Xeon).", "LDA single point with optical matrix elements, in VASP, 6 runs (189 to 195 atoms): 498 to 992 s each on 32 vCPUs (AMD EPYC, Intel Xeon)."]}